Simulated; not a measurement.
{"formula": "Sb1.5In0.5S3", "space_group": "Pnma", "property": "random alloy", "of": {"alloy": "(Sb1-xInx)2S3", "x": 0.25}, "method": {"name": "r²SCAN+rVV10 on a special quasirandom cell of 120 atoms, at 0 K and without the entropy of mixing; the gap is HSE06's without spin–orbit coupling, self-consistent on one k-point, plus what a dense mesh adds in the end members, and with degenerate band edges averaged", "program": "The DFT code, and icet 4.0 for the arrangement", "known_error": "In our tests on 150 semiconductors to which it gave 1 to 4 eV, HSE06 missed the measured gap by 0.3 eV on average, and was up to about 1 eV too narrow in ionic ones."}, "notes": ["The distances are means over each shared site's 5 or 6 nearest atoms in the structure that is given, and leave out any bond that the cell has formed since.", "In is spread evenly over 2 kinds of site, though real atoms may prefer one.", "The formation energy is relative to fcc In, rhombohedral Sb and orthorhombic S₈.", "Coordinates of k are in the reciprocal axes of the conventional cell."], "caution": "Some of these results are doubtful; see the notes after them.", "values": {"band_gap_eV": 1.87, "band_gap_with_spin_orbit_eV": null, "gap_type": null, "bowing_at_this_x_eV": null, "end_members_gaps_in_this_structure_eV": {"Sb2S3": 1.82}, "mixing_energy_meV_per_atom": 11.5, "interaction_parameter_eV_per_shared_site": 0.153, "formation_energy_eV_per_atom": -0.394, "density_g_per_cm3": 4.55, "volume_Å3_per_atom": 24.52, "volume_above_vegards_law_percent": 0.3, "mean_lengths_of_the_given_structures_bonds_Å": {"Sb–S": 2.79, "In–S": 2.69}}, "structure": {"cell": {"a": 12.04, "b": 3.876, "c": 10.749}, "sites": [[{"Sb": 0.75, "In": 0.25}, "4c", 0.0342, 0.25, 0.173], [{"Sb": 0.75, "In": 0.25}, "4c", 0.3551, 0.25, 0.9669], ["S", "4c", 0.0489, 0.25, 0.6378], ["S", "4c", 0.2092, 0.25, 0.3148], ["S", "4c", 0.3762, 0.25, 0.5491]], "relaxed_in": "r²SCAN+rVV10", "starting_structure": "one between the relaxed Sb2S3 and In2S3, both begun in the structure of Sb2S3, which is a measured one from the Crystallography Open Database"}, "ground_state": {"method": "r²SCAN+rVV10", "program": "dft", "energy_above_hull_meV_per_atom": 44}, "notes_on_the_results": {"notes": ["The cell didn't keep the structure that is given, since its atoms moved up to 1.0 Å from their sites, the atoms of one kind of site moved 0.91 Å together and it was strained by 12%, so its values are those of a distorted form.", "The valence top has only 28% of its weight at zone-boundary point k = (0, 0, 0.5) and the conduction bottom has only 33% of its weight at zone-boundary point k = (0, 0, 0.5), unlike an end member's, so the gap counts as neither direct nor indirect. It may be narrower in a larger cell.", "The gap with spin–orbit coupling has no value, since the valence top's levels lie 0.05 eV apart in this cell, and the coupling moves them differently. Taken as it stands, the coupling's change of −0.03 eV would give 1.84 eV.", "The bowing has no value, since the end members' structures differ too much. Taken as they stand, the gaps would give 2.33 eV.", "That figure is of the gap at zone-boundary point k = (0, 0, 0.5), which is 2.01 eV in Sb2S3 and 3.21 in In2S3.", "In the form that it relaxes to, In2S3 has a gap of 2.22 eV.", "In2S3 keeps this space group, but differs much from Sb2S3 in its atoms' places or its cell's shape, and the mixing energy and Vegard's law are taken from that form.", "By a learned potential, In2S3 would distort in this structure and gain 27 meV per atom. Its energy and volume leave that out, while the alloy's cell was free to distort, so the mixing energy may be too low, and the departure from Vegard's law may be the distortion's.", "Among measured and predicted phases the hull is of Sb2S3 (Pnma) and InSbS3 (Pnma), and lies 33 meV per atom below those end members.", "The structure is the supercell's average, in Sb2S3's symmetry, and the atoms lie up to 1.00 Å from its sites. A learned potential took the relaxation's first steps, and DFT finished it."]}, "run_times": {"this_property": ["r²SCAN+rVV10 single point, 2 runs (20 atoms): 5 s (12 k-points) and 15 s (20 k-points, spin-polarised) on 4 vCPUs (AMD EPYC).", "r²SCAN+rVV10 relaxation, 2 runs (20 atoms): 28 s (90 k-points, 5 steps) and 39 s (20 k-points, 8 steps) on 4 vCPUs.", "r²SCAN+rVV10 single point with band energies, 2 runs (20 atoms, 20 k-points): 4 s (bands at 17 k-points) and 9 s (bands at 59 k-points) on 16 vCPUs (AMD EPYC).", "r²SCAN+rVV10 single point with band energies, 2 runs (20 atoms, 20 k-points, bands at 8 k-points): 7 to 8 s each on 4 vCPUs (AMD EPYC).", "r²SCAN+rVV10+SOC single point with band energies (20 atoms, 12 k-points, bands at 13 k-points): 11 s on 16 vCPUs (AMD EPYC).", "The learned potential PET-MAD, first guess at the structure, which DFT may not use (20 atoms): 16 s on 4 vCPUs (Intel Xeon).", "r²SCAN+rVV10 single point, 4 runs (20 atoms): from 24 s to 45 s (both of those: 48 k-points) on 4 vCPUs, summing to 2.4 min.", "r²SCAN+rVV10 relaxation, 6 runs: from 6 s (20 atoms, 20 k-points, 2 steps) to 8.4 min (120 atoms, 2×2×2 k-mesh, 14 steps) on 16 vCPUs (Intel Xeon), summing to 9.4 min.", "r²SCAN+rVV10 single point with band energies, 4 runs: from 5 s (20 atoms, 20 k-points, bands at 11 k-points) to 88 s (120 atoms, 1 k-point, bands at 5 k-points) on 16 vCPUs (Intel Xeon), summing to 1.9 min.", "r²SCAN+rVV10 single point with band energies, 2 runs (20 atoms, 6 k-points, bands at 6 k-points): 9 to 21 s each on 4 vCPUs (Intel Xeon).", "The learned potential PET-MAD, relaxations of the shaken end members, with the choice of their supercell (120 atoms): 2.5 min on 4 vCPUs (Intel Xeon).", "HSE06 single point with band energies, 2 runs (20 atoms, bands at 6 k-points): 23 s (24 k-points) and 39 s (32 k-points) on 32 vCPUs (Intel Xeon).", "HSE06 single point with band energies, 2 runs (20 atoms, 6 k-points, bands at 6 k-points): 84 to 99 s each on 16 vCPUs (Intel Xeon).", "icet and the learned potential PET-MAD, search for a special quasirandom structure, and its relaxation to start DFT from (120 atoms): 2.5 min on 4 vCPUs (Intel Xeon).", "r²SCAN+rVV10+SOC single point with band energies, 3 runs: from 15 s (20 atoms, 6 k-points, bands at 6 k-points) to 2.2 min (120 atoms, 1 k-point, bands at 1 k-point) on 16 vCPUs (Intel Xeon), summing to 2.9 min.", "HSE06 single point with unfolded bands (120 atoms, 1 k-point, bands at 4 k-points): 74 min on 32 vCPUs (Intel Xeon).", "Together these used 46 vCPU-hours.", "Of these, the runs added for a random alloy's supercell (methods run: r²SCAN+rVV10, a learned potential, HSE06, r²SCAN+rVV10+SOC) used 46 vCPU-hours.", "A calculation may also rest on runs that weren't added for it.", "Its runs, timed or not, include those on its pure end members."]}}